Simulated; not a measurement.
{"formula": "Sr2FeF7", "space_group": "P2_1/c", "property": "Bader charges", "method": {"name": "r²SCAN+U (U = 2.5 eV on Fe), with Bader's analysis of the density", "program": "our DFT code", "known_error": "In our tests on over 100 crystals, our DFT code's and VASP's mean charges of an element differed by 0.01 e in the median, and by about 0.3 e at most, in perchlorates, where our DFT code's match a calculation with all the electrons."}, "notes": ["A Bader charge is not an oxidation state: in a salt it's usually smaller, and in an alloy it also counts how the atoms share the space.", "Our own script averages the atoms' charges, and gives any maximum of the density on a bond between two like atoms of a non-metal or metalloid to those atoms.", "The remaining notes are on the crystal's structure and ground state.", "In our tests on five chlorides and bromides, the gap in r²SCAN with a U was up to 1.5 eV too narrow. We have tested no fluoride, whose gap may be several eV too narrow.", "r²SCAN+U can choose the wrong magnetic order, or give one to a crystal that really has none."], "caution": "The crystal's structure or ground state is in some doubt; see the notes after the results.", "structure": {"cell": {"a": 5.387, "b": 12.084, "c": 8.142, "beta": 90.28}, "sites": [["Sr", "4e", 0.2369, 0.22, 0.4505], ["Sr", "4e", 0.2374, 0.5609, 0.3217], ["Fe", "4e", 0.2803, 0.6248, 0.7825], ["F", "4e", 0.0189, 0.7456, 0.3001], ["F", "4e", 0.0196, 0.6053, 0.594], ["F", "4e", 0.1945, 0.6316, 0.0155], ["F", "4e", 0.2113, 0.0358, 0.283], ["F", "4e", 0.3926, 0.074, 0.6275], ["F", "4e", 0.4833, 0.7337, 0.2927], ["F", "4e", 0.4872, 0.606, 0.5769]], "relaxed_in": "r²SCAN+U (U = 2.5 eV on Fe)", "starting_structure": "a guess, made by putting other elements into another crystal's structure, and relaxing or resizing it with learned potentials"}, "values": {"mean_charges_e": {"Sr": 1.74, "Fe": 2.14, "F": -0.8}, "mean_basin_volumes_Å3": {"Sr": 15.7, "Fe": 7.5, "F": 13.4}}, "ground_state": {"method": "r²SCAN+U", "program": "our DFT code", "energy_above_hull_meV_per_atom": 10, "magnetic_order": "antiferromagnetic", "kind_of_order_is_decided_in_this_method": false}, "notes_on_the_results": {"notes": ["The remaining notes are on the crystal's structure and ground state.", "The magnetic order is undecided, since the lowest states are too close to rank with confidence."]}, "run_times": {"this_property": ["Our DFT code, r²SCAN+U single point with Bader charges (40 atoms, 84 k-points, spin-polarised): 2.2 min on 16 vCPUs (AMD EPYC)."]}}